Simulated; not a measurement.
{"material": "amorphous SiO₂/largely crystalline HfO₂ with an oxide layer of Ta, at 10.9×10¹⁴ cations/cm²", "family": "thinner and thicker dipole layers between amorphous silica and largely crystalline hafnia", "design": {"dopant": "Ta", "codopant": null, "share": 50, "cations": 12}, "added_cations_1e14_per_cm2": {"Ta": 10.88}, "method": "Learned potentials made this structure. NEP89 quenched the two films, and PET-MAD relaxed them, and then, with every mass set to 25 u, melted the middle of the stack at 5000 K, held it at 3200 K for 4.5 ps, cooled it to 1400 K in 9 ps and then to 100 K, and relaxed it. r²SCAN at 500 eV (PAW, Γ point, dipole correction) then relaxed it for up to 12 steps, towards 0.12 eV/Å. Atoms tagged 0 stayed where the potentials put them, and those tagged 2 moved as one body. The undoped stacks' and crystalline oxides' values were calculated beforehand in the DFT code, with the same PAW files. A threshold shift is the vacuum step of a blank, which is the same stack with a layer of HfO₂, less this stack's. The blank's layer has as many cations as this one. What HSE06 adds to the blank is taken from a blank with eight. No cell was tested for whether bonds still join the silica to the hafnia.", "check_against_measurements": "At this dose the method failed its check. With La, Al and Y, mean shifts from the blank were 0.37 V off, where predicting no shift gives 0.29, though the three came out in the measured order. From the stack with no layer, which wasn't the check's zero, they were 0.20 V off. The measured values were interpolated or scaled from other doses, and the other elements and quantities are unchecked at this one. Measured with Ta alone, in other stacks: about +0.1 V from a cap of unknown dose (Sato et al., VLSI Symposium 2008).", "limits": "There is no silicon channel, gate metal or fixed charge, and the layer was put at the interface by hand. The potentials have no explicit long-range electrostatics. PET-MAD's energies favour large dipoles more than r²SCAN's do, so it probably exaggerates differences between layers. The slab's free faces can set its gap. The melt's height is fixed by an assumed volume for each oxide, which the added thickness mostly repeats.", "note": "This is one small glass. Its step scatters from glass to glass by 0.6 to 1.2 V, depending on the layer, so only the mean of many is a prediction. A state's shares are as the DFT code divides it among the atoms, and another division would give other shares.", "zero_of_the_shifts": "The blank only adds HfO₂ to HfO₂, which should shift nothing, yet its vacuum step lies 0.41 ± 0.05 V from that of the stack with no layer, for an unknown cause. So the zero of these shifts is unsure by about that much, and those from the blank were mostly more negative than the measured ones. This layer's mean shift is negative from the blank and positive from the stack with no layer, so the calculation doesn't show which way it moves a threshold.", "threshold_shift_of_all_cells_V": {"mean": -0.365, "standard_error": 0.061, "cells": 128, "mean_from_the_stack_with_no_layer": 0.045}, "r2SCAN": {"vacuum_step_hafnia_less_silica_eV": -0.061, "slab_gap_eV": 2.736, "highest_filled_state_shares": {"Si": 0.0, "O": 0.96, "Hf": 0.04, "Ta": 0.0}, "lowest_empty_state_shares": {"Si": 0.01, "O": 0.34, "Hf": 0.02, "Ta": 0.63}, "threshold_shift_V": -0.985, "largest_force_left_eV_per_angstrom": 0.094, "dopants": {"Ta": {"effective_coordination_number": 4.96, "oxygen_bond_angstrom": 1.938, "share_of_its_oxygens_on_Si": 0.2, "share_of_its_oxygens_on_Hf": 0.63}}, "Si_O_Si_bridges": 42, "oxygens_on_one_Si": 12, "O_O_bonds": 0}, "structure_from_the_learned_potentials": {"cell_angstrom": [10.5, 10.5, 31.0], "elements": "Si O O Si Si Si Si O O Si Si O Si O O O O O O Si O O Si O O O O Si O Si O Si O O O O O O Si O O O Si O Si O Si Si O Si O Si Si O O Si O O O O O O O Si O Si O O O O O O O O O Hf Hf Hf O O O Hf O Hf O Hf O Hf Hf Hf O O O Hf O O Hf Hf O O Hf Hf O O O Hf O O Hf O O Hf O O O O O Hf Hf O O Hf O O Hf O O Hf Hf O O O O O O O O O O O Hf O O O O Ta O O O O O O O O O O Ta Ta O O O Ta O O Ta Ta O Ta O O O Ta O Ta O O Ta O O O O O Ta O Ta O", "tags": "000110000011010101110110011001011111011101001111100011011110010010101010121212222212222122112112112121211122111211212122112212222111211211211122111111111111111111111111111111111111111111", "positions_angstrom": [[0.76, 0.581, 5.697], [4.452, 4.374, 7.863], [8.65, 3.185, 6.586], [4.173, 5.083, 11.541], [9.522, 4.959, 10.328], [4.683, 7.5, 6.397], [5.706, 1.906, 5.79], [0.191, 9.733, 6.404], [2.17, 0.05, 5.045], [8.631, 1.666, 5.997], [6.849, 6.61, 10.522], [5.664, 5.719, 11.246], [9.533, 9.768, 7.546], [6.71, 1.962, 16.194], [4.379, 6.017, 5.784], [1.464, 4.508, 14.233], [1.183, 1.844, 6.622], [2.056, 10.489, 10.536], [9.396, 3.706, 11.338], [9.536, 10.343, 12.832], [5.341, 3.475, 5.525], [5.649, 9.94, 8.992], [7.066, 9.085, 14.144], [3.704, 10.429, 7.3], [3.813, 7.754, 7.752], [4.39, 7.764, 10.095], [10.373, 9.89, 8.92], [9.352, 4.511, 7.19], [2.787, 3.875, 5.886], [10.496, 4.298, 14.962], [4.206, 8.718, 5.406], [10.286, 2.422, 11.688], [0.055, 1.601, 10.319], [2.772, 9.457, 13.69], [4.76, 1.943, 14.475], [4.602, 10.006, 11.326], [7.197, 1.58, 5.247], [2.68, 5.833, 8.952], [3.244, 4.33, 8.917], [6.68, 8.205, 10.937], [8.646, 0.603, 7.24], [3.822, 4.008, 10.371], [1.56, 3.396, 6.834], [2.054, 3.38, 8.379], [3.156, 7.359, 9.148], [2.921, 6.129, 11.65], [1.496, 6.786, 11.19], [3.482, 0.632, 10.948], [1.831, 7.864, 9.987], [7.62, 7.162, 7.545], [9.89, 1.242, 5.004], [4.726, 0.668, 8.33], [5.389, 9.014, 10.32], [3.448, 1.519, 12.288], [8.622, 8.436, 7.542], [0.457, 0.028, 10.267], [6.894, 6.663, 8.905], [4.008, 1.381, 9.586], [8.3, 5.938, 10.83], [9.582, 4.357, 8.786], [0.354, 4.46, 6.555], [10.188, 9.761, 11.475], [4.675, 0.869, 5.07], [4.265, 4.461, 6.239], [8.086, 9.681, 13.049], [3.661, 10.243, 5.675], [0.403, 5.733, 10.655], [8.454, 5.859, 6.961], [0.899, 7.506, 12.532], [5.608, 1.663, 7.407], [7.536, 9.451, 15.625], [6.298, 7.531, 6.658], [10.277, 5.186, 22.353], [6.594, 1.617, 25.994], [2.121, 9.761, 21.428], [5.156, 1.616, 24.468], [0.204, 5.346, 18.49], [10.411, 5.111, 24.464], [6.268, 10.364, 24.181], [9.039, 5.11, 25.932], [3.742, 6.871, 23.988], [10.406, 1.615, 24.465], [6.038, 0.598, 20.751], [5.153, 8.617, 24.474], [3.74, 10.369, 23.986], [7.741, 10.364, 25.566], [9.0, 3.355, 23.98], [4.201, 9.492, 18.287], [7.744, 6.863, 25.566], [7.744, 3.36, 25.564], [5.104, 8.752, 22.414], [0.177, 0.505, 19.697], [3.783, 8.621, 25.946], [1.903, 7.723, 20.626], [9.419, 0.847, 17.067], [8.994, 6.865, 23.981], [9.004, 6.638, 21.692], [4.137, 10.299, 21.562], [1.342, 8.616, 25.993], [7.43, 7.995, 21.25], [2.491, 6.865, 25.57], [2.561, 2.576, 18.551], [6.277, 3.364, 24.173], [6.378, 4.039, 18.291], [0.001, 8.312, 21.735], [0.365, 3.445, 21.61], [1.028, 3.363, 24.173], [6.6, 5.112, 25.994], [5.607, 2.042, 19.226], [9.089, 3.012, 20.525], [5.028, 7.695, 17.623], [2.493, 3.363, 25.567], [1.196, 2.842, 12.375], [9.442, 3.775, 17.96], [1.02, 6.865, 24.18], [4.528, 5.193, 16.671], [1.018, 10.366, 24.18], [5.531, 6.939, 21.507], [2.489, 10.366, 25.57], [9.035, 8.615, 25.936], [10.156, 7.335, 18.178], [0.512, 0.983, 15.718], [3.784, 1.616, 25.942], [3.749, 3.362, 23.984], [7.531, 4.334, 20.124], [6.269, 6.866, 24.182], [1.347, 5.113, 25.993], [10.405, 8.616, 24.466], [5.16, 5.113, 24.469], [4.342, 2.45, 17.447], [4.404, 1.647, 22.332], [1.195, 6.006, 20.053], [8.99, 10.366, 23.979], [3.604, 7.031, 20.986], [3.935, 3.28, 19.894], [6.595, 8.614, 25.996], [0.857, 3.144, 19.636], [3.389, 3.694, 15.286], [1.342, 1.619, 25.994], [7.777, 1.687, 18.82], [7.504, 0.263, 17.106], [7.376, 5.513, 21.793], [3.788, 5.114, 25.938], [9.034, 1.61, 25.939], [5.578, 9.664, 13.903], [2.492, 5.282, 15.973], [7.081, 7.413, 14.008], [7.907, 9.375, 18.625], [10.217, 2.748, 15.093], [4.896, 5.134, 22.353], [2.23, 6.786, 17.256], [9.419, 1.457, 12.675], [2.175, 4.36, 17.722], [4.064, 10.068, 16.227], [4.075, 4.196, 12.878], [0.26, 1.52, 22.307], [0.099, 10.354, 21.393], [7.179, 9.634, 20.284], [0.426, 5.178, 16.272], [9.206, 5.117, 14.349], [1.092, 1.77, 17.485], [5.297, 3.122, 15.927], [6.377, 4.499, 14.837], [9.096, 5.711, 19.869], [1.025, 8.171, 17.289], [4.147, 3.48, 21.809], [2.276, 1.405, 14.676], [4.036, 0.1, 14.515], [1.444, 9.733, 16.265], [7.426, 6.262, 16.723], [5.753, 0.247, 18.1], [5.805, 6.026, 17.804], [8.715, 10.291, 21.218], [7.582, 5.857, 14.923], [2.568, 6.868, 14.769], [2.204, 8.764, 18.85], [9.696, 2.106, 18.713], [0.028, 10.031, 14.092], [6.037, 6.119, 19.672], [3.655, 0.735, 19.472], [0.166, 7.718, 15.532], [6.109, 3.188, 20.906], [1.378, 8.249, 14.188], [5.178, 8.906, 19.984], [2.755, 2.918, 13.499], [2.316, 3.761, 21.785]]}, "structure_after_r2SCAN": {"cell_angstrom": [10.5, 10.5, 31.0], "elements": "Si O O Si Si Si Si O O Si Si O Si O O O O O O Si O O Si O O O O Si O Si O Si O O O O O O Si O O O Si O Si O Si Si O Si O Si Si O O Si O O O O O O O Si O Si O O O O O O O O O Hf Hf Hf O O O Hf O Hf O Hf O Hf Hf Hf O O O Hf O O Hf Hf O O Hf Hf O O O Hf O O Hf O O Hf O O O O O Hf Hf O O Hf O O Hf O O Hf Hf O O O O O O O O O O O Hf O O O O Ta O O O O O O O O O O Ta Ta O O O Ta O O Ta Ta O Ta O O O Ta O Ta O O Ta O O O O O Ta O Ta O", "tags": "000110000011010101110110011001011111011101001111100011011110010010101010121212222212222122112112112121211122111211212122112212222111211211211122111111111111111111111111111111111111111111", "positions_angstrom": [[0.76, 0.581, 5.697], [4.452, 4.374, 7.863], [8.65, 3.185, 6.586], [4.201, 5.069, 11.541], [9.546, 4.948, 10.34], [4.683, 7.5, 6.397], [5.706, 1.906, 5.79], [0.191, 9.733, 6.404], [2.17, 0.05, 5.045], [8.631, 1.666, 5.997], [6.869, 6.606, 10.52], [5.679, 5.717, 11.226], [9.533, 9.768, 7.546], [6.93, 2.018, 16.303], [4.379, 6.017, 5.784], [1.615, 4.472, 14.343], [1.183, 1.844, 6.622], [2.106, 10.47, 10.515], [9.45, 3.696, 11.352], [9.668, 10.338, 12.91], [5.341, 3.475, 5.525], [5.647, 9.938, 8.988], [7.21, 9.085, 14.259], [3.704, 10.429, 7.3], [3.813, 7.754, 7.752], [4.391, 7.777, 10.094], [10.361, 9.913, 8.935], [9.352, 4.511, 7.19], [2.787, 3.875, 5.886], [10.656, 4.29, 15.1], [4.206, 8.718, 5.406], [10.353, 2.428, 11.743], [0.129, 1.606, 10.371], [2.921, 9.433, 13.805], [4.954, 1.871, 14.562], [4.635, 10.019, 11.34], [7.197, 1.58, 5.247], [2.681, 5.833, 8.938], [3.244, 4.331, 8.919], [6.693, 8.202, 10.93], [8.646, 0.603, 7.24], [3.833, 4.009, 10.364], [1.56, 3.396, 6.834], [2.054, 3.38, 8.379], [3.156, 7.356, 9.155], [2.947, 6.109, 11.65], [1.518, 6.784, 11.235], [3.515, 0.643, 10.955], [1.838, 7.849, 10.011], [7.62, 7.162, 7.545], [9.89, 1.242, 5.004], [4.726, 0.668, 8.33], [5.4, 9.017, 10.328], [3.484, 1.559, 12.272], [8.622, 8.436, 7.542], [0.497, 0.027, 10.284], [6.904, 6.667, 8.904], [4.027, 1.393, 9.584], [8.312, 5.919, 10.822], [9.582, 4.357, 8.786], [0.354, 4.46, 6.555], [10.273, 9.764, 11.519], [4.675, 0.869, 5.07], [4.265, 4.461, 6.239], [8.227, 9.659, 13.149], [3.661, 10.243, 5.675], [0.414, 5.744, 10.68], [8.454, 5.859, 6.961], [0.978, 7.491, 12.605], [5.608, 1.663, 7.407], [7.675, 9.506, 15.729], [6.298, 7.531, 6.658], [10.606, 5.308, 22.485], [6.925, 1.732, 26.126], [2.389, 9.855, 21.564], [5.487, 1.731, 24.6], [0.479, 5.357, 18.634], [10.743, 5.226, 24.596], [6.6, 10.48, 24.314], [9.37, 5.225, 26.064], [4.074, 6.986, 24.121], [10.737, 1.731, 24.598], [6.3, 0.67, 20.863], [5.485, 8.732, 24.606], [4.072, 10.484, 24.118], [8.073, 10.48, 25.698], [9.332, 3.471, 24.113], [4.468, 9.509, 18.45], [8.075, 6.979, 25.699], [8.076, 3.476, 25.696], [5.446, 8.876, 22.54], [0.509, 0.659, 19.862], [4.114, 8.736, 26.078], [2.149, 7.803, 20.763], [9.642, 0.869, 17.21], [9.326, 6.981, 24.114], [9.287, 6.732, 21.859], [4.416, 10.389, 21.712], [1.673, 8.731, 26.126], [7.72, 8.071, 21.359], [2.823, 6.981, 25.703], [2.782, 2.594, 18.71], [6.608, 3.479, 24.305], [6.601, 4.074, 18.489], [0.281, 8.401, 21.862], [0.615, 3.56, 21.725], [1.359, 3.479, 24.305], [6.931, 5.227, 26.126], [5.845, 2.112, 19.346], [9.333, 3.061, 20.652], [5.206, 7.669, 17.789], [2.824, 3.479, 25.7], [1.243, 2.882, 12.448], [9.656, 3.811, 18.066], [1.352, 6.981, 24.312], [4.738, 5.17, 16.777], [1.35, 10.482, 24.312], [5.804, 7.048, 21.634], [2.82, 10.482, 25.702], [9.366, 8.731, 26.069], [10.392, 7.351, 18.283], [0.695, 0.989, 15.851], [4.116, 1.731, 26.075], [4.081, 3.477, 24.117], [7.777, 4.419, 20.305], [6.6, 6.982, 24.315], [1.679, 5.228, 26.126], [10.737, 8.732, 24.598], [5.492, 5.228, 24.602], [4.546, 2.488, 17.535], [4.683, 1.738, 22.458], [1.519, 6.079, 20.134], [9.322, 10.482, 24.112], [3.868, 7.198, 21.148], [4.192, 3.327, 20.007], [6.926, 8.73, 26.129], [1.079, 3.291, 19.72], [3.598, 3.703, 15.294], [1.673, 1.734, 26.127], [8.011, 1.717, 18.947], [7.717, 0.306, 17.221], [7.659, 5.604, 21.953], [4.119, 5.23, 26.071], [9.366, 1.726, 26.071], [5.714, 9.64, 13.993], [2.694, 5.254, 16.061], [7.232, 7.42, 14.134], [8.128, 9.425, 18.733], [10.371, 2.737, 15.21], [5.156, 5.24, 22.465], [2.445, 6.786, 17.332], [9.517, 1.45, 12.737], [2.431, 4.356, 17.806], [4.249, 10.038, 16.369], [4.144, 4.176, 12.872], [0.533, 1.647, 22.44], [0.403, 10.47, 21.55], [7.467, 9.721, 20.414], [0.647, 5.157, 16.396], [9.375, 5.121, 14.497], [1.347, 1.8, 17.568], [5.468, 3.101, 15.982], [6.526, 4.506, 14.903], [9.409, 5.729, 20.046], [1.263, 8.182, 17.412], [4.425, 3.567, 21.943], [2.448, 1.41, 14.747], [4.185, 0.063, 14.66], [1.614, 9.733, 16.335], [7.594, 6.243, 16.834], [5.963, 0.319, 18.193], [6.004, 6.004, 17.949], [9.023, 10.37, 21.307], [7.735, 5.854, 15.035], [2.714, 6.844, 14.838], [2.456, 8.792, 18.952], [9.918, 2.165, 18.847], [0.184, 10.038, 14.15], [6.301, 6.18, 19.816], [3.893, 0.778, 19.609], [0.361, 7.708, 15.647], [6.352, 3.261, 21.055], [1.517, 8.222, 14.269], [5.477, 8.961, 20.11], [2.836, 2.909, 13.538], [2.577, 3.785, 21.881]]}, "run_times": ["melt and quench of 2 cells with the learned potential PET-MAD, 64 runs (186 atoms): 2,757 to 5,511 s each on 4 vCPUs (AMD EPYC, Intel Xeon).", "r²SCAN relaxation, 128 runs (186 atoms): 140 to 1,916 s each on 16 vCPUs (AMD EPYC, Intel Xeon).", "HSE06 single point, 4 runs (186 atoms): 699 to 1,373 s each on 16 vCPUs (AMD EPYC, Intel Xeon)."]}